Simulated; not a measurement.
{"formula": "BaRhGa", "space_group": "P4/nmm", "property": "one free layer's structure and bands, and the energy to peel it off the crystal", "method": {"name": "r²SCAN+rVV10", "program": "dft", "known_error": "In our tests its exfoliation energies lay within the wide scatter of measurements for three crystals and 35% under the one measurement for a fourth, and of gapless layers only graphene has been compared, whose work function it put 0.3 eV too low."}, "notes": ["Those differ slightly, which adds to the error of any difference between the runs, and can by itself fail a check.", "The layer's values leave out spin–orbit coupling.", "The layer was relaxed with about 14 Å of vacuum between its images, keeping its symmetry, and wasn't tested for distortions or unstable vibrations. Its cell is converged to about 0.3% by its stress, with any steps made between relaxations in fixed cells.", "The space group and the ground state are the bulk crystal's, as are the sizes of the errors in the later notes, though their warnings about the method hold for the layer too."], "caution": "Some of these results are doubtful; see the notes after them.", "structure": {"free_layer": {"layer_group_in_its_standard_setting": "p4/nmm", "cell": {"a": 4.406, "b": 4.406, "gamma": 90.0}, "columns": ["element", "x", "y", "height_Å"], "atoms": [["Ba", 0.5, 0.5, -2.482], ["Ba", 0.0, 0.0, 2.482], ["Rh", 0.0, 0.5, 0.0], ["Rh", 0.5, 0.0, 0.0], ["Ga", 0.0, 0.0, -1.155], ["Ga", 0.5, 0.5, 1.155]], "relaxed_in": "r²SCAN+rVV10"}, "bulk_crystal": {"origin_choice": 2, "cell": {"a": 4.444, "c": 8.001}, "sites": [["Ba", "2c", 0.25, 0.25, 0.3025], ["Rh", "2a", 0.75, 0.25, 0], ["Ga", "2c", 0.25, 0.25, 0.854]], "relaxed_in": "r²SCAN+rVV10", "starting_structure": "a calculated one from the Open Quantum Materials Database"}}, "values": {"exfoliation_energy_meV_per_Å2": 31.2, "exfoliation_energy_meV_per_atom": 103, "layer_band_gap_eV": 0.0, "layer_work_function_eV": 2.23, "layer_magnetic_order": "none", "layer_thickness_between_outermost_nuclei_Å": 4.96, "layer_strain_when_freed_percent": -0.8, "layer_spacing_in_the_crystal_Å": 8.0, "shortest_contact_between_layers_Å": 4.41}, "ground_state": {"method": "r²SCAN+rVV10", "program": "dft", "energy_above_hull_meV_per_atom": 0, "magnetic_order": "none"}, "notes_on_the_results": {"notes": ["The layer's bands touch or nearly do, so in this method any gap is under 0.05 eV.", "The shortest contact between the crystal's layers is Ba–Ga, which may be partly a chemical bond, unlike those in the van der Waals crystals of our tests.", "The remaining notes are on the crystal's structure and ground state.", "The ground state's bands, in r²SCAN+rVV10, touch or overlap only slightly, and that functional can close a real gap."]}, "run_times": {"this_property": ["r²SCAN+rVV10 single point, 2 runs (6 atoms, 1,521 k-points): 11 to 20 s each on 16 vCPUs (AMD EPYC).", "r²SCAN+rVV10 single point, 4 runs (6 atoms, 169 k-points, cell with vacuum): from 18 s to 90 s (spin-polarised) on 4 vCPUs (AMD EPYC), summing to 3.5 min.", "r²SCAN+rVV10 relaxation in a fixed cell, 3 runs (6 atoms, 169 k-points, cell with vacuum): from 22 s to 25 s (both of those: 3 steps) on 16 vCPUs (AMD EPYC), summing to 71 s.", "r²SCAN+rVV10 single point with band energies, 2 runs (6 atoms, 169 k-points, cell with vacuum): 12 s (bands at 77 k-points) and 20 s (bands at 238 k-points) on 16 vCPUs (AMD EPYC).", "r²SCAN+rVV10 single point with band energies, 2 runs (6 atoms, 169 k-points, cell with vacuum): 19 s (bands at 11 k-points) and 22 s (bands at 14 k-points) on 4 vCPUs (AMD EPYC).", "Together these used 53 vCPU-minutes."]}}